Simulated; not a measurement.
{"formula": "(CH3NH3)2VOF4·H2O", "space_group": "P-1", "property": "a calculation that gave no result", "of": {"calculation": "magnetocrystalline anisotropy", "settings": {"functional": "r2SCAN", "self-consistent": false}}, "method": {"name": "magnetocrystalline anisotropy, for the crystal as relaxed in r²SCAN+U+rVV10 (U = 1 eV on V)", "program": "dft"}, "notes": ["The remaining notes are on the crystal's structure and ground state.", "r²SCAN+U+rVV10 can choose the wrong magnetic order, or give one to a crystal that really has none.", "A U can give moments to a compound with one d electron that really has none, as it does the metal SrVO₃, and VO₂, whose ions really pair."], "caution": "The crystal's structure or ground state is in some doubt; see the notes after the results.", "structure": {"cell": {"a": 6.875, "b": 7.689, "c": 7.846, "alpha": 111.1, "beta": 90.63, "gamma": 90.76}, "sites": [["N", "2i", 0.2217, 0.3167, 0.0391], ["N", "2i", 0.2575, 0.7928, 0.3989], ["H", "2i", 0.1274, 0.7196, 0.3586], ["H", "2i", 0.145, 0.3772, 0.4252], ["H", "2i", 0.1672, 0.0693, 0.537], ["H", "2i", 0.156, 0.0374, 0.8755], ["H", "2i", 0.1284, 0.3199, 0.1413], ["H", "2i", 0.1486, 0.3661, 0.9506], ["H", "2i", 0.1593, 0.9922, 0.2933], ["H", "2i", 0.3009, 0.7822, 0.5208], ["H", "2i", 0.3858, 0.1257, 0.8352], ["H", "2i", 0.3583, 0.7208, 0.3041], ["H", "2i", 0.3528, 0.0685, 0.0329], ["H", "2i", 0.3399, 0.4042, 0.0946], ["H", "2i", 0.3747, 0.3727, 0.4175], ["H", "2i", 0.3843, 0.0492, 0.412], ["V", "2i", 0.2555, 0.6072, 0.7828], ["C", "2i", 0.2404, 0.9888, 0.4117], ["C", "2i", 0.2831, 0.1232, 0.9385], ["O", "2i", 0.239, 0.7209, 0.9983], ["O", "2i", 0.2644, 0.4483, 0.4777], ["F", "2i", 0.0473, 0.7283, 0.6985], ["F", "2i", 0.0698, 0.4066, 0.7604], ["F", "2i", 0.4406, 0.7555, 0.7067], ["F", "2i", 0.4638, 0.4444, 0.7891]], "relaxed_in": "r²SCAN+U+rVV10 (U = 1 eV on V)", "starting_structure": "a measured one from the Crystallography Open Database"}, "ground_state": {"method": "r²SCAN+U+rVV10", "program": "dft", "energy_above_hull_meV_per_atom": 61, "magnetic_order": "ferromagnetic", "kind_of_order_is_decided_in_this_method": false}, "notes_on_the_results": {"notes": ["The anisotropy is not settled, since second variation couldn't be solved, and self-consistent runs alone aren't made for an order of so low a symmetry. The finest k-mesh has 24 points, with a smearing of 0.05 eV.", "The remaining notes are on the crystal's structure and ground state.", "Its volume ends 6% smaller than in the measured structure from which it began. The calculation leaves out thermal and zero-point expansion.", "The magnetic order is undecided, since the lowest states are too close to rank with confidence.", "The gap depends on the order: in r²SCAN+U+rVV10 and on the same k-points, another state, with opposed spins and no net moment, has a gap that is 0.07 eV wider."]}, "run_times": {"this_calculation": ["r²SCAN single point with force-theorem magnetic anisotropy, stopped by an error (50 atoms, 24 k-points, spin-polarised): 51 s on 16 vCPUs (AMD EPYC).", "r²SCAN single point (50 atoms, 24 k-points, spin-polarised): 27 s on 16 vCPUs (AMD EPYC).", "pymatgen, Ewald sums of magnetic dipoles: 1 s on 4 vCPUs (AMD EPYC).", "Together these used 21 vCPU-minutes."]}}